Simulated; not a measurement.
{"material": "amorphous Hf₄₁Ti₃₅Y₂₄ oxide", "family": "amorphous high-κ oxides", "design": {"base": "Hf", "second": "Ti", "second_percent": 35, "third": "Y", "third_percent": 24, "fourth": null, "fourth_percent": 0, "nitrogen": 0}, "nominal_atomic_percent": {"Hf": 14.24, "O": 65.28, "Ti": 12.15, "Y": 8.33}, "method": "One cell of this glass, which learned potentials quenched from the melt and DFT then relaxed. One cell's values scatter about the glass's. Springs kept the hot anions from pairing. So fast a quench leaves more disorder than a real glass has, and the composition may really crystallise or unmix. VASP then calculated the cells in r²SCAN+rVV10 at one k-point, without spin. A cell counts as relaxed if no force is over 0.15 eV/Å. A learned potential proposes how the ions follow a strain or a field, and directions in which it slides are pinned. That can leave one cell's modulus a fifth too high. The moduli are Voigt's averages, an upper bound. Neighbours are counted within 1.32 times the cation's usual distance to its three nearest anions, and their means are over the cations. The mean bond length averages each kind of bond's median. The formation energy is from the elements' crystals and molecules, whose runs had their own cutoff and k-meshes, with no correction. The electrons' responses are plain r²SCAN's. The spectrum is of independent electrons on a finer mesh, with the empty bands raised by HSE06's shift. Tauc's line is fitted where α is 30,000 to 200,000 per cm, and no gap is given where it ends well below the cells' lowest transitions. The index is at 633 nm, from ε∞ in a finite field, with that spectrum's dispersion.", "check_against_measurements": {"summary": "Against measurements on dense films and bulk glasses of oxides and oxynitrides, this method's mean error, and its root-mean-square error in a change, were: density 1% low and 5% (45 cases); Young's modulus 18% low and 21% (29 cases); index 1% high and 3% (34 cases); dielectric constant κ 3% low and 37% (76 cases); Tauc gap 13% low and 23% (31 cases, and 1 with no value). Over amorphous materials of all sorts, they were 1% high and 2% for 50 bond lengths, and 1% high and 13% for 53 coordination numbers. No formation energy or thermal conductivity was compared.", "properties": {"density": {"bar": "met", "least_change_taken_as_resolved": "12%"}, "Young's modulus": {"bar": "missed, with an error in a change of 21% (23% among films), against a bar of 11% and 64% for predicting no change", "least_change_taken_as_resolved": "26%"}, "refractive index": {"bar": "missed, with an error in a change of 4.1% among films, against a bar of 3.5% and 19% for predicting no change", "least_change_taken_as_resolved": "7%"}, "dielectric constant κ": {"bar": "missed, with an error in a change of 37% (45% among films), against a bar of 15% and 90% for predicting no change", "least_change_taken_as_resolved": "57%"}, "Tauc gap": {"bar": "missed, with an error in a change of 23%, against a bar of 9% and 39% for predicting no change", "least_change_taken_as_resolved": "26%"}, "mean bond length": {"bar": "missed, with an error in a change of 2.7% among films, against a bar of 2% and 22% for predicting no change", "least_change_taken_as_resolved": "4%"}, "mean coordination number": {"bar": "missed, with an error in a change of 13% (15% among films), against a bar of 10% and 69% for predicting no change", "least_change_taken_as_resolved": "17%"}}}, "atoms_in_the_cell": {"Hf": 14, "O": 64, "Ti": 12, "Y": 8}, "density_g_per_cm3": 6.703, "youngs_modulus_gpa": 122.02, "mean_coordination": 6.382, "mean_bond_length_angstrom": 2.111, "formation_energy_ev_per_atom": -3.629, "bulk_modulus_gpa": 113.913, "shear_modulus_gpa": 46.168, "failures": [], "structure_from_the_learned_potential": {"cubic_cell_side_angstrom": 10.623, "positions_angstrom": {"Hf": [[7.823, 2.57, 7.935], [3.492, 9.813, 0.356], [6.243, 0.042, 5.898], [1.623, 6.653, 4.47], [2.242, 4.126, 7.565], [9.563, 8.451, 4.414], [0.978, 1.818, 9.506], [0.22, 1.158, 5.856], [5.54, 4.07, 5.51], [1.497, 9.576, 8.496], [8.3, 2.71, 4.389], [6.926, 4.921, 2.128], [2.426, 6.969, 10.092], [7.502, 10.456, 2.436]], "O": [[0.838, 2.204, 0.815], [6.69, 3.69, 0.592], [8.673, 4.063, 2.88], [8.433, 6.337, 1.799], [6.324, 2.296, 6.469], [5.411, 0.227, 7.758], [2.756, 9.98, 6.933], [2.942, 0.125, 2.022], [8.622, 7.059, 7.059], [5.957, 1.025, 1.776], [5.132, 8.926, 5.851], [9.164, 2.401, 6.375], [0.52, 0.675, 7.841], [0.091, 5.017, 1.22], [5.27, 5.989, 5.831], [10.394, 5.176, 7.367], [7.93, 9.91, 0.346], [5.604, 2.936, 9.043], [7.788, 4.432, 5.619], [7.243, 1.244, 9.626], [2.123, 5.185, 3.201], [9.451, 2.446, 9.368], [0.49, 6.498, 9.568], [6.343, 3.475, 3.657], [2.248, 0.254, 9.808], [4.757, 0.662, 10.018], [8.617, 6.767, 9.831], [10.085, 8.793, 8.451], [5.528, 9.074, 0.188], [2.813, 2.279, 8.493], [1.618, 0.159, 4.58], [7.719, 9.086, 5.477], [9.399, 9.583, 2.747], [2.306, 5.325, 5.842], [0.07, 7.21, 5.706], [5.686, 6.582, 8.451], [1.99, 2.536, 3.128], [7.235, 8.775, 8.471], [6.339, 8.811, 2.772], [2.905, 8.104, 4.78], [3.433, 8.505, 9.168], [6.096, 6.277, 0.535], [4.182, 3.567, 7.002], [1.362, 8.644, 0.046], [8.466, 6.727, 4.411], [5.605, 6.264, 2.973], [0.178, 7.295, 3.112], [3.916, 3.49, 4.439], [7.986, 0.35, 7.289], [7.78, 4.591, 8.472], [1.474, 2.814, 6.033], [3.172, 5.696, 8.492], [3.286, 5.452, 0.394], [8.725, 1.421, 1.738], [4.144, 2.877, 1.006], [10.055, 1.721, 4.064], [10.353, 0.049, 10.463], [1.142, 3.86, 9.309], [7.33, 0.86, 4.23], [10.072, 9.798, 5.88], [10.477, 4.871, 4.519], [1.683, 7.67, 7.611], [3.606, 7.88, 1.252], [4.502, 0.581, 4.879]], "Ti": [[6.368, 10.073, 9.542], [0.022, 7.006, 7.777], [9.293, 5.524, 5.748], [3.129, 9.915, 5.222], [8.649, 9.346, 7.202], [7.486, 6.601, 8.479], [5.63, 2.118, 0.317], [8.866, 1.028, 0.023], [5.379, 7.576, 1.555], [4.55, 1.914, 8.003], [9.819, 5.596, 2.666], [2.134, 3.765, 4.486]], "Y": [[4.185, 1.743, 3.023], [0.683, 0.784, 2.442], [2.059, 3.958, 1.312], [9.77, 8.422, 0.223], [3.987, 7.393, 7.155], [5.027, 4.963, 9.777], [6.321, 7.476, 4.654], [9.759, 4.723, 9.808]]}}, "structure_relaxed_by_dft": {"cubic_cell_side_angstrom": 10.601, "positions_angstrom": {"Hf": [[7.785, 2.529, 7.936], [3.479, 9.789, 0.344], [6.242, 0.04, 5.851], [1.622, 6.632, 4.458], [2.191, 4.134, 7.552], [9.576, 8.454, 4.408], [0.946, 1.838, 9.504], [0.215, 1.176, 5.852], [5.515, 4.04, 5.492], [1.485, 9.583, 8.471], [8.225, 2.671, 4.459], [6.904, 4.866, 2.126], [2.406, 6.966, 10.009], [7.48, 10.395, 2.4]], "O": [[0.82, 2.221, 0.828], [6.818, 3.62, 0.568], [8.638, 4.06, 2.957], [8.395, 6.288, 1.766], [6.487, 2.328, 6.279], [5.4, 0.298, 7.706], [2.75, 10.0, 6.914], [2.933, 0.14, 2.0], [8.608, 7.042, 7.036], [5.946, 1.002, 1.752], [5.151, 8.908, 5.846], [9.168, 2.416, 6.39], [0.505, 0.704, 7.836], [0.073, 4.986, 1.251], [5.27, 5.961, 5.855], [10.401, 5.181, 7.346], [7.912, 9.867, 0.333], [5.65, 2.903, 8.97], [7.772, 4.492, 5.586], [7.222, 1.199, 9.6], [2.162, 5.176, 3.191], [9.396, 2.44, 9.36], [0.441, 6.5, 9.601], [6.301, 3.441, 3.633], [2.245, 0.275, 9.771], [4.747, 0.67, 9.989], [8.573, 6.781, 9.781], [10.052, 8.797, 8.44], [5.524, 9.042, 0.196], [2.792, 2.379, 8.626], [1.601, 0.155, 4.56], [7.727, 9.054, 5.466], [9.392, 9.547, 2.71], [2.316, 5.322, 5.84], [0.096, 7.236, 5.716], [5.646, 6.583, 8.464], [1.984, 2.528, 3.117], [7.189, 8.762, 8.411], [6.343, 8.753, 2.77], [2.905, 8.082, 4.829], [3.448, 8.525, 9.127], [6.043, 6.181, 0.548], [4.167, 3.45, 6.975], [1.388, 8.652, 0.025], [8.49, 6.727, 4.371], [5.607, 6.223, 2.982], [0.195, 7.291, 3.101], [3.898, 3.468, 4.43], [7.964, 0.36, 7.271], [7.743, 4.586, 8.438], [1.485, 2.809, 6.035], [3.183, 5.665, 8.445], [3.244, 5.444, 0.346], [8.716, 1.395, 1.737], [4.208, 2.939, 0.983], [9.997, 1.725, 4.075], [10.343, 0.049, 10.465], [1.05, 3.886, 9.268], [7.321, 0.803, 4.191], [10.05, 9.809, 5.878], [10.52, 4.913, 4.52], [1.679, 7.63, 7.694], [3.601, 7.85, 1.234], [4.501, 0.574, 4.845]], "Ti": [[6.348, 10.035, 9.509], [10.59, 6.992, 7.796], [9.282, 5.532, 5.732], [3.115, 9.909, 5.197], [8.626, 9.329, 7.186], [7.44, 6.548, 8.439], [5.677, 2.124, 0.308], [8.847, 1.015, 0.025], [5.365, 7.525, 1.549], [4.457, 1.88, 8.057], [9.772, 5.58, 2.686], [2.123, 3.757, 4.467]], "Y": [[4.179, 1.744, 2.999], [0.64, 0.787, 2.439], [2.055, 3.969, 1.312], [9.779, 8.4, 0.25], [3.966, 7.388, 7.114], [4.979, 4.916, 9.726], [6.332, 7.431, 4.659], [9.667, 4.722, 9.856]]}}, "run_times": ["melt and quench on the learned potential PET-MAD-S 1.6 (with VASP's single points, to correct its pressure), 6 runs (98 atoms): 5,180 to 10,062 s each on 4 vCPUs (AMD EPYC, Intel Xeon).", "r²SCAN+rVV10 relaxation in VASP, 6 runs (98 atoms): 507 to 2,456 s each on 16 vCPUs (AMD EPYC).", "r²SCAN response to a field in VASP, 4 runs (98 atoms): 1,861 to 2,604 s each on 16 vCPUs (AMD EPYC).", "r²SCAN+rVV10 force constants in VASP, 4 runs (98 atoms): 598 to 1,762 s each on 16 vCPUs (Intel Xeon).", "r²SCAN+rVV10 elastic constants in VASP, 6 runs (98 atoms): 936 to 4,528 s each on 16 vCPUs (AMD EPYC, Intel Xeon).", "HSE06 levels in VASP, 4 runs (98 atoms): 244 to 344 s each on 16 vCPUs (AMD EPYC, Intel Xeon).", "r²SCAN optical spectrum in VASP, 4 runs (98 atoms): 552 to 1,391 s each on 16 vCPUs (AMD EPYC, Intel Xeon)."]}